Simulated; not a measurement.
{"subject": "SiGe with Ga on 3.12% of the Ge sites (7.3×10²⁰ cm⁻³)", "series": ["Dopants on 3.12% of the Ge sites of SiGe (7.3×10²⁰ cm⁻³)", "Ga on Ge in SiGe"], "host": {"name": "SiGe", "space_group": "F-43m", "conventional_vectors_ang": {"a": [5.547, 0.0, 0.0], "b": [0.0, 5.547, 0.0], "c": [0.0, 0.0, 5.547]}, "about": "Its lattice was relaxed beforehand in our DFT code, with r²SCAN. It's an ordered model of an alloy whose real crystals are usually disordered.", "conduction_edge_at": "0.83 of the way from Γ to X", "valence_edge_at": "Γ"}, "cell": {"about": "One neutral dopant in a periodic cell with the undoped lattice, so the dopants form an ordered array, all of them substitutional, with no pairs, clusters or compensating defects. It doesn't show whether so much can be dissolved, or how much of it would be active in a real sample. In particular, one neutral dopant can't form a negative DX centre by taking another's electron.", "formula": "Ge31Si32Ga", "nearest_dopants_apart_ang": 11.1, "vectors_ang": [[11.094, 0.0, 0.0], [0.0, 11.094, 0.0], [0.0, 0.0, 11.094]]}, "structure": {"method": "r²SCAN in VASP 6.6.1 (our patched build), on a k-mesh of 3×3×3, through Γ, with our own optimiser. PBEsol first relaxed 6 starts with no symmetry in a cell of 64 atoms: the dopant on its site, with its neighbours moved out or in, with a bond broken in either of two ways, and shaken. r²SCAN then relaxed the lowest few there, each with the symmetry that it nearly had, and the best once more with no symmetry and a bond stretched. A form with less symmetry is taken only if it's lower by about 0.03 eV. In r²SCAN, a dopant whose valence differs from the replaced atom's began with a moment, and unless one is given lost it, or was lower without it. A hybrid's own relaxation, which wasn't run, might trap a carrier that this leaves free.", "site": "Ge site, beside 4 Si", "point_group": "-43m", "keeps_the_site's_symmetry": true, "dopant's_move_ang": 0.0, "bonds_ang": ["Si 2.383", "Si 2.383", "Si 2.383", "Si 2.383"], "the_replaced_atom's_bonds_ang": ["Si 2.402", "Si 2.402", "Si 2.402", "Si 2.402"], "atoms_near_the_dopant_ang": ["Ga 0.000 0.000 0.000", "Si -1.376 -1.376 1.376", "Si -1.376 1.376 -1.376", "Si 1.376 -1.376 -1.376", "Si 1.376 1.376 1.376", "Ge 0.013 2.771 2.771", "Ge -0.013 2.771 -2.771", "Ge -0.013 -2.771 2.771", "Ge 0.013 -2.771 -2.771", "Ge 2.771 0.013 2.771", "Ge 2.771 -0.013 -2.771", "Ge 2.771 2.771 0.013", "Ge 2.771 -2.771 -0.013", "Ge -2.771 -0.013 2.771", "Ge -2.771 0.013 -2.771", "Ge -2.771 2.771 -0.013", "Ge -2.771 -2.771 0.013"]}, "lattice_strain": {"method": "r²SCAN in VASP 6.6.1 (our patched build): the doped cell's stress, less the undoped cell's and corrected for the plane waves' cutoff and the forces left on its atoms, over the host's stiffness. This is the strain that would free the cell, to first order, averaged over the dopant's orientations. It includes the free carriers' own effect. The bands below are at the undoped lattice, and the gap's further change is the undoped host's under this strain, in r²SCAN.", "known_error": "Against measured lattices, for 17 dopants in Si, Ge, diamond, GaAs, GaSb and two oxides, the median error in the strain over the dopants' density was 0.25 Å³, or 9%, with every sign right, which passed our check. In those oxides, Nb's in SrTiO₃ was 1% too large, and Sn's in In₂O₃ 37% too small. It has no layered host.", "mean_linear_strain_percent": 0.014, "linear_strain_over_the_dopants'_density_ang3": 0.19, "gap's_further_change_eV": 0.001}, "bands": {"method": "Each method is a self-consistent run in VASP 6.6.1 (our patched build) on the structure above, with a Gaussian smearing of 0.08 eV and no spin–orbit coupling. Our own script unfolds its orbitals by projecting them on the host's Bloch states. A doped cell's band edge is where most of the weight of the host's edge state has gone, so the dopant's own states may lie in the gap beyond it. Where the dopant splits degenerate states, an edge or valley is the mean of those that fold onto one k-point of the cell. Changes are from the same cell with no dopant, and an edge's own shift is against the mean potential at the cores of the host's atoms beyond the dopant's neighbours. A share on an atom is that of the weight within all the atoms' spheres. Carriers count as free where over half of their orbital (or 35%, if that gives a whole number of them) lies on the host's few states nearest the edge, or nearly all on its nearest dozen, and the edge itself holds some. Two filled orbitals that share one such state evenly count as one. The plane waves reach 430 eV, with the PAW files Ga_d_GW, Ge_GW and Si_GW. The undoped host's Fermi surface for that many carriers comes from fine k-meshes of its primitive cell, in the same method, at 0 K, and gives the rigid bands' values. The unfolded band's shift and slope at 4 pairs of k-points then give the values with the dopant, and those with the same carriers in a uniform background in its place. Those points lie away from the array's Bragg planes, on HSE06's surface for the nearest of 0.5, 1, 2 or 3 carriers in the cell. An ordered array also slows an orbital just by mixing in the host's states that it folds nearby, as a random alloy wouldn't. So the slope is divided by that which the same mixture of up to 14 of the nearest would have in the rigid bands. The Fermi level and the edges keep the array's repulsion between those states, except among nearly level ones, whose mean is taken. The optical mass is ne²/ε₀ωp², with ωp unscreened, so a measured plasma edge lies lower by about √ε∞. It has no enhancement by phonons. None of these functionals has the carriers' dynamical screening, which narrows a real doped crystal's gap, and only the hybrid has part of their exchange. The array folds host states near the valence edge onto each other, and the dopant's self-consistent potential mixes them. The scattering potential is the root-mean-square matrix element between those that first become nearly level, about 0.34 eV from the edge and 0.57 Å⁻¹ apart, times the cell's volume. Where a second band is nearly level at the same wavevector, the mean includes the element with it too, which may be zero by symmetry. In the Born approximation the rate of scattering between them goes as its square. It isn't a mobility, and says nothing of scattering between other states. It's left out where the dopant mixes them strongly with further levels.", "known_error": "The masses missed our check against measured plasma energies: for 10 pairs of host and dopant, HSE06's median error was 32%, and the meta-GGAs' 19 to 34%. In HSE06, Mo in In₂O₃ got no mass, and counts as a miss. P in Ge was within 1%, Sn in In₂O₃ about 10% too light, C in GaAs 45% too heavy, and Nb in SrTiO₃ 65% too light. Two labs' masses for Al in ZnO themselves differ by a factor of 1.8. The rise of the absorption edge, or of the Fermi level over the valence edge, missed our check: for 10 donors in oxides and GaN, HSE06's was always above the measured one, by a median of 0.24 eV, or 82%, and the meta-GGAs' by 0.23 to 0.29 eV. It had the right order in 39 of the 41 pairs of one lab's samples that differ by over 0.05 eV. The gap's narrowing by carriers missed our check: for Si in β-Ga₂O₃ and Zn in GaAs, HSE06 gave only about 12% of that inferred from measurements, and the meta-GGAs about 5%. In our tests on F in ZnO and Al in Si, a cutoff of 620 eV with finer grids moved the meta-GGAs' change of gap, Fermi level and mass by at most 1%. For Al in 54 atoms of Si, a finer k-mesh moved HSE06's by 3%, 1% and under 1%. The array's shape matters. For 147 dopants in two shapes of cell, scaled to one concentration, r²SCAN's change of gap differed by a median of 0.012 eV (28% of it), and for one in ten by over 0.04 eV, or more than its own size. Between two shapes of cell, for 120 donors and acceptors in r²SCAN, the dopant's effect on the Fermi level differed by a median of 0.006 eV (2% of its depth), and for one in ten by over 0.04 eV (9%). Its effect on the mass differed by under 4% of the mass for nine in ten.", "HSE06, a screened hybrid": {"k_mesh": "2×2×2, shifted off Γ", "spin": "It was run without spin.", "outcome": "Each dopant gives 1 free hole to the host's valence band, or 7.3×10²⁰ cm⁻³.", "undoped_gap_eV": 1.091, "gap_change_eV": -0.071, "conduction_edge": {"shift_eV": 0.054, "weight_kept_percent": 99, "on_the_dopant_percent": 1.0}, "valence_edge": {"shift_eV": 0.125, "weight_kept_percent": 97, "on_the_dopant_percent": 3.5}, "next_valleys": [{"band": "conduction", "at": "L", "from_the_edge_when_undoped_eV": 0.427, "change_eV": 0.014}], "free_holes": {"with_the_dopant": {"fermi_level_below_the_valence_edge_eV": 0.289, "fermi_level_below_the_conduction_edge_eV": 1.309, "optical_mass_in_electron_masses": 0.315, "unscreened_plasma_energy_eV": 1.79}, "undoped_in_a_uniform_background": {"gap_change_eV": -0.006, "fermi_level_below_the_valence_edge_eV": 0.295, "optical_mass_in_electron_masses": 0.316, "unscreened_plasma_energy_eV": 1.79}, "undoped_with_rigid_bands": {"fermi_level_below_the_valence_edge_eV": 0.291, "optical_mass_in_electron_masses": 0.318, "unscreened_plasma_energy_eV": 1.78, "states_at_the_fermi_level_per_eV_cm3": 4e+21}}, "band_at_the_fermi_surface": {"slope_over_the_undoped_band's": 1.01, "at_each_pair_of_k_points": [1.01, 1.01, 1.0, 1.0], "with_only_the_seven_nearest_put_down_to_the_array": 1.0, "with_the_array's_own_slowing": 0.98, "weight_kept_percent": 94, "on_the_dopant_percent": 4.2, "mostly_in_its_shell": "p", "on_the_replaced_atom_when_undoped_percent": 1.9}, "scattering_potential_for_holes_eV_ang3": 60.0}, "r²SCAN, a meta-GGA": {"k_mesh": "6×6×6, shifted off Γ", "spin": "It was run without spin.", "outcome": "Each dopant gives 1 free hole to the host's valence band, or 7.3×10²⁰ cm⁻³.", "undoped_gap_eV": 0.774, "gap_change_eV": -0.047, "conduction_edge": {"shift_eV": 0.055, "weight_kept_percent": 99, "on_the_dopant_percent": 1.0}, "valence_edge": {"shift_eV": 0.103, "weight_kept_percent": 97, "on_the_dopant_percent": 3.6}, "next_valleys": [{"band": "conduction", "at": "L", "from_the_edge_when_undoped_eV": 0.421, "change_eV": 0.012}], "free_holes": {"with_the_dopant": {"fermi_level_below_the_valence_edge_eV": 0.289, "fermi_level_below_the_conduction_edge_eV": 1.015, "optical_mass_in_electron_masses": 0.313, "unscreened_plasma_energy_eV": 1.8}, "undoped_in_a_uniform_background": {"gap_change_eV": 0.016, "fermi_level_below_the_valence_edge_eV": 0.295, "optical_mass_in_electron_masses": 0.313, "unscreened_plasma_energy_eV": 1.8}, "undoped_with_rigid_bands": {"fermi_level_below_the_valence_edge_eV": 0.296, "optical_mass_in_electron_masses": 0.312, "unscreened_plasma_energy_eV": 1.8, "states_at_the_fermi_level_per_eV_cm3": 4e+21}, "rigid_bands'_change_with_spin_orbit_coupling": {"fermi_level's_depth_eV": 0.055, "optical_mass_percent": 9}}, "band_at_the_fermi_surface": {"slope_over_the_undoped_band's": 1.0, "at_each_pair_of_k_points": [1.0, 1.0, 1.0, 1.0], "with_only_the_seven_nearest_put_down_to_the_array": 0.99, "with_the_array's_own_slowing": 0.97, "weight_kept_percent": 94, "on_the_dopant_percent": 4.3, "mostly_in_its_shell": "p", "on_the_replaced_atom_when_undoped_percent": 1.9}, "scattering_potential_for_holes_eV_ang3": 58.0}, "TASK, a meta-GGA made for band gaps": {"k_mesh": "6×6×6, shifted off Γ", "spin": "It was run without spin.", "outcome": "Each dopant gives 1 free hole to the host's valence band, or 7.3×10²⁰ cm⁻³.", "undoped_gap_eV": 1.106, "gap_change_eV": -0.055, "conduction_edge": {"shift_eV": 0.06, "weight_kept_percent": 99, "on_the_dopant_percent": 0.9}, "valence_edge": {"shift_eV": 0.115, "weight_kept_percent": 97, "on_the_dopant_percent": 3.6}, "next_valleys": [{"band": "conduction", "at": "L", "from_the_edge_when_undoped_eV": 0.541, "change_eV": 0.013}], "free_holes": {"with_the_dopant": {"fermi_level_below_the_valence_edge_eV": 0.322, "fermi_level_below_the_conduction_edge_eV": 1.373, "optical_mass_in_electron_masses": 0.289, "unscreened_plasma_energy_eV": 1.87}, "undoped_in_a_uniform_background": {"gap_change_eV": 0.018, "fermi_level_below_the_valence_edge_eV": 0.329, "optical_mass_in_electron_masses": 0.289, "unscreened_plasma_energy_eV": 1.87}, "undoped_with_rigid_bands": {"fermi_level_below_the_valence_edge_eV": 0.329, "optical_mass_in_electron_masses": 0.289, "unscreened_plasma_energy_eV": 1.87, "states_at_the_fermi_level_per_eV_cm3": 3.6e+21}}, "band_at_the_fermi_surface": {"slope_over_the_undoped_band's": 1.0, "at_each_pair_of_k_points": [1.0, 1.0, 1.0, 1.0], "with_only_the_seven_nearest_put_down_to_the_array": 0.99, "with_the_array's_own_slowing": 0.97, "weight_kept_percent": 94, "on_the_dopant_percent": 4.3, "mostly_in_its_shell": "p", "on_the_replaced_atom_when_undoped_percent": 1.9}, "scattering_potential_for_holes_eV_ang3": 64.0}, "LAK, a meta-GGA made for gaps and bonding": {"k_mesh": "6×6×6, shifted off Γ", "spin": "It was run without spin.", "outcome": "Each dopant gives 1 free hole to the host's valence band, or 7.3×10²⁰ cm⁻³.", "undoped_gap_eV": 1.112, "gap_change_eV": -0.052, "conduction_edge": {"shift_eV": 0.058, "weight_kept_percent": 99, "on_the_dopant_percent": 0.9}, "valence_edge": {"shift_eV": 0.11, "weight_kept_percent": 97, "on_the_dopant_percent": 3.7}, "next_valleys": [{"band": "conduction", "at": "L", "from_the_edge_when_undoped_eV": 0.451, "change_eV": 0.012}], "free_holes": {"with_the_dopant": {"fermi_level_below_the_valence_edge_eV": 0.281, "fermi_level_below_the_conduction_edge_eV": 1.341, "optical_mass_in_electron_masses": 0.33, "unscreened_plasma_energy_eV": 1.75}, "undoped_in_a_uniform_background": {"gap_change_eV": 0.015, "fermi_level_below_the_valence_edge_eV": 0.289, "optical_mass_in_electron_masses": 0.33, "unscreened_plasma_energy_eV": 1.75}, "undoped_with_rigid_bands": {"fermi_level_below_the_valence_edge_eV": 0.289, "optical_mass_in_electron_masses": 0.329, "unscreened_plasma_energy_eV": 1.75, "states_at_the_fermi_level_per_eV_cm3": 4.1e+21}}, "band_at_the_fermi_surface": {"slope_over_the_undoped_band's": 1.0, "at_each_pair_of_k_points": [1.0, 1.0, 0.99, 0.99], "with_only_the_seven_nearest_put_down_to_the_array": 0.98, "with_the_array's_own_slowing": 0.96, "weight_kept_percent": 93, "on_the_dopant_percent": 4.5, "mostly_in_its_shell": "p", "on_the_replaced_atom_when_undoped_percent": 1.8}, "scattering_potential_for_holes_eV_ang3": 62.0}, "agreement": "The methods agree on the number of free carriers. At the undoped lattice the gap narrows in HSE06, r²SCAN, TASK and LAK. Against the rigid bands', the optical mass changes by no more than 8% in HSE06, r²SCAN, TASK and LAK."}, "run_times": ["PBEsol relaxation of a doped cell in VASP, 6 runs (64 atoms): 216 to 365 s each on 8 vCPUs (AMD EPYC, Intel Xeon).", "r²SCAN relaxation of a doped cell in VASP (64 atoms): 905 s on 16 vCPUs (AMD EPYC).", "r²SCAN relaxation of a doped cell in VASP (64 atoms): 1,263 s on 32 vCPUs (Intel Xeon).", "r²SCAN bands of the doped cell in VASP (64 atoms): 457 s on 32 vCPUs (AMD EPYC).", "r²SCAN stress of the doped cell in VASP (64 atoms): 734 s on 16 vCPUs (AMD EPYC).", "r²SCAN stress of the undoped cell in VASP (64 atoms): 699 s on 16 vCPUs (AMD EPYC).", "r²SCAN bands of the undoped cell in VASP (64 atoms): 343 s on 32 vCPUs (AMD EPYC).", "r²SCAN bands of the undoped cell with carriers in a uniform background in VASP (64 atoms): 272 s on 32 vCPUs (Intel Xeon).", "TASK bands of the doped cell in VASP (64 atoms): 646 s on 32 vCPUs (AMD EPYC).", "TASK bands of the undoped cell in VASP (64 atoms): 274 s on 32 vCPUs (AMD EPYC).", "TASK bands of the undoped cell with carriers in a uniform background in VASP (64 atoms): 270 s on 32 vCPUs (Intel Xeon).", "LAK bands of the doped cell in VASP (64 atoms): 551 s on 32 vCPUs (AMD EPYC).", "LAK bands of the undoped cell in VASP (64 atoms): 386 s on 32 vCPUs (AMD EPYC).", "LAK bands of the undoped cell with carriers in a uniform background in VASP (64 atoms): 483 s on 32 vCPUs (AMD EPYC).", "HSE06 bands of the doped cell in VASP (64 atoms): 1,354 s on 32 vCPUs (AMD EPYC).", "HSE06 bands of the undoped cell in VASP (64 atoms): 1,579 s on 32 vCPUs (AMD EPYC).", "HSE06 bands of the undoped cell with carriers in a uniform background in VASP (64 atoms): 1,096 s on 32 vCPUs (AMD EPYC)."]}